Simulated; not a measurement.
{"property": "capture of carriers at a defect's level", "host": "wurtzite GaN", "formula": "GaN", "space_group": "P6_3mc", "defect": "Fe on a site of Ga next to Li on a site of Ga", "symbol": "Fe_Ga–Li_Ga", "level": "(0/-1)", "series": ["Capture at the levels of Fe_Ga–Li_Ga in wurtzite GaN", "Capture at the (0/-1) level of Fe_Ga in wurtzite GaN, alone and with a neighbouring defect", "Capture at the (0/-1) level of Li_Ga in wurtzite GaN, alone and with a neighbouring defect"], "method": "Every value is calculated by DFT, and not measured, in our plane-wave PAW DFT code. Each is under its method's name: the screened hybrid HSE06; DD-r²SCAN, which is r²SCAN with a share of 1/ε∞ = 0.184 of unscreened exact exchange; the middle-range hybrid HISS; or plain r²SCAN, whose gap is too narrow. The cell has 156 sites, on r²SCAN's lattice, with one mean-value k-point and smooth cutoffs centred on 480 eV (HSE06 and HISS) and 510 eV (DD-r²SCAN and r²SCAN). Each charge's start came from a search of many sites, shapes and spins in r²SCAN and HSE06, on an earlier build. HSE06 relaxed those starts. To find two states that a downhill path joins, one charge's structure is then given the other charge and relaxed. Each method relaxed both states at those spins, and followed each along the line through the minima, with closed shells kept unpolarised. Lower electronic states were searched for at both minima's structures, and not at the other points. The points take a looser SCF tolerance than the default, which moved a test's energy by under 0.2 meV. Where the carrier leaves its orbital on the defect, the difference of the two curves is extended as a straight line. Levels have Kumagai and Oba's correction (Phys. Rev. B 89, 195205), and count from that method's own band edges. The ions beyond the cell are added, as a second vibration that a point charge displaces, to the relaxation energies, Huang–Rhys factors, light, barriers and cross-sections. Cross-sections follow Alkauskas, Yan and Van de Walle (Phys. Rev. B 90, 075202), on each method's anharmonic curves. All take HSE06's electron–phonon coupling with the bands within 26 meV of the edge, uncorrected for the cell's charge, and a point charge's Sommerfeld factor at HSE06's harmonic mean mass. That analysis is by our own code. There is no spin–orbit coupling, dispersion term, vibrational entropy or narrowing of the gap by vibrations.", "lab_check": {"result": "This kind missed most of the marks that were set before it was compared with measurements. Only its levels passed. The figures are HSE06's, mostly for Si, Ge and GaN, and no gate oxide or silicon nitride was checked.", "levels": "Passed in HSE06 and DD-r²SCAN, and missed in the other two. 55 of 57 were found, and missed by 0.13 eV on average (10% of the gap), and by up to 0.67. DD-r²SCAN's missed by 0.13, HISS's by 0.18 and r²SCAN's by 0.28. Differences within a host missed by 0.14 eV, which is 90% of their mean size, though those over 0.2 eV had the right sign in 93% of pairs. The only three in oxides (Ga₂O₃ and ZnO) were all about 0.4 eV too shallow (34 to 71% of their depth). HSE06's gaps of GaN and AlN are 8% too narrow, and the other hybrids' 5 to 16% too wide. Oxides' gaps may be further off.", "relaxation_energies": "Missed. 20 were too large by 0.17 eV on average (53% of the measured mean), as an offset and not a factor, and the other hybrids' were larger still. In GaN about 0.07 eV of that comes from how the measured ones are defined. Changes within a host were good to 28%, and those over 0.1 eV had the right sign in 96% of pairs. Ten phonon energies were 37% too low, largely as they leave out the ions beyond the cell.", "light": "Missed. All 16 energies were too low, by 0.45 eV on average (17%; DD-r²SCAN's missed by 12% and HISS's by 11%) and by up to 1.3 in ZnO, though changes over 0.2 eV within a host all had the right sign. Ten widths in GaN were within 11% on average, but their order was unreliable.", "cross_sections": "Missed badly. 30 of 44 got a value. The 16 that release under three times their relaxation energy were off by a median factor of 10, and by up to 10⁵. The other 14 were off by a median factor of about 6,000, and by up to 10¹⁰ or more, nearly all too low, as were all 7 at attractive centres.", "barriers": "Missed. The cross-sections' own had a value for only 11, which missed by 0.02 eV on average, or as much as their size. Of the 16 classical barriers on the curves, 8 were under 0.1 eV, and the rest were 0.12 to 2.3 eV. So a high barrier or a small cross-section here doesn't show that the real capture is slow."}, "known_error": "A random sample, of 69 levels of 25 defects, was repeated in HSE06 in a cell about twice as large, at one k-point. In gaps over 2 eV the levels moved by 0.3% of the gap on average, the relaxation energies by 1.5% of their mean and the barriers by 5% of theirs. In narrower gaps those were 1.3%, 7% and 27%, the last mostly in a few cases. Cross-sections typically moved under twofold, but at worst by over 10⁵ (in Ge). By the later, fuller set of those repeats, about one in nine distances between the minima, and one in seven Huang–Rhys factors, moved by 10% or more. Searching 26 crossings in all coordinates changed their barriers by about 20% of their mean, and lowered 5 by over 0.1 eV. In a small cell, VASP's HSE06 repeated 172 sums of the two relaxation energies to 0.3% of their mean in the wider gaps, and to 0.5% in the narrower. In one more it ended in another electronic state, and was 55% higher. A barrier that rests on an extended curve is rough. Searching 61 defects again, with three times the random moves, found a lower state at 7 of their 183 stable charges (4%).", "definitions": "Q is the mass-weighted distance along the straight line from the higher charge's minimum (x = 0) to the lower's (x = 1). A charge's relaxation energy is its energy at the other's structure above its own minimum. Its phonon energy is from the cell's curvature along Q about that minimum, and its Huang–Rhys factor counts the phonons in its relaxation. A barrier on the curves is the least classical energy at which the two states meet, with the carrier at its band's edge. Tunnelling or a crossing off the line can make a real activation energy far lower, and a repulsive centre's field adds to it. Marcus's is (released − λ)²/4λ, for the mean relaxation energy λ, where the two are within twofold. A capture is inverted if it releases more than the final charge's relaxation energy. Light's energies are vertical ones, between the level and that band's edge. They're given where they lie in the gap and both charges keep the carrier on the defect, and don't show that it glows. A width is at half height, for a Gaussian. It takes one vibration along the line for all those in the cell, and so is narrower than they would give wherever soft and stiff ones both take part. A cross-section is for direct capture by many phonons alone, into one final structure, and is the coefficient over √(3kT/m), with the density-of-states mass. It leaves out capture through excited or hydrogen-like states, other vibrations, Auger capture and light, so a real one can be far larger. The carrier is taken to be in its band, though many oxides trap holes by themselves. A host's atom between the sites, with an empty site beside it, has sometimes just swung aside by about 1 Å, with its bonds whole. A small v is a vacancy.", "notes_with_values_in_HSE06_unless_they_name_another_method": ["Some of these results are doubtful; see the notes after them."], "band_gap_eV": {"HSE06": 3.21, "DD-r²SCAN": 3.69, "HISS": 4.06, "r²SCAN": 2.36}, "level_above_valence_band_eV": {"HSE06": 0.65, "DD-r²SCAN": 0.91, "HISS": 1.01, "r²SCAN": 0.26}, "distance_between_the_minima_u½Å": {"HSE06": 1.82, "DD-r²SCAN": 1.86, "HISS": 1.94, "r²SCAN": 1.28}, "longest_move_of_an_atom_Å": {"HSE06": 0.21, "DD-r²SCAN": 0.2, "HISS": 0.21, "r²SCAN": 0.14}, "part_of_each_relaxation_energy_from_ions_beyond_the_cell_eV": 0.14, "states": [{"charge": 0, "net_spin_μB": 5, "structure_in_HSE06": "One Fe lies on a 4-fold site of Ga, with 4 N at 1.84 to 1.95 Å. One Li lies on a 4-fold site of Ga, with 4 N at 1.92 to 2.31 Å. Those two atoms are 3.17 Å apart.", "relaxation_is_a_rough_one_from_an_extended_curve_in": "HSE06, DD-r²SCAN and r²SCAN", "relaxation_energy_eV": {"HSE06": 0.58, "DD-r²SCAN": 0.64, "HISS": 0.78, "r²SCAN": 0.3}, "phonon_energy_meV": {"HSE06": 35, "DD-r²SCAN": 36, "HISS": 37, "r²SCAN": 26}, "Huang_Rhys_factor": {"HSE06": 14.0, "DD-r²SCAN": 16.0, "HISS": 19.0, "r²SCAN": 7.6}}, {"charge": -1, "net_spin_μB": 4, "structure_in_HSE06": "One Fe lies on a 4-fold site of Ga, with 4 N at 1.86 to 1.96 Å. One Li lies on a 4-fold site of Ga, with 4 N at 1.97 to 2.33 Å. Those two atoms are 3.26 Å apart.", "relaxation_is_a_rough_one_from_an_extended_curve_in": "HSE06 and DD-r²SCAN", "relaxation_energy_eV": {"HSE06": 0.75, "DD-r²SCAN": 0.79, "HISS": 0.9, "r²SCAN": 0.46}, "phonon_energy_meV": {"HSE06": 43, "DD-r²SCAN": 43, "HISS": 44, "r²SCAN": 42}, "Huang_Rhys_factor": {"HSE06": 16.0, "DD-r²SCAN": 17.0, "HISS": 19.0, "r²SCAN": 9.0}}], "electron_capture": {"reaction": "Fe_Ga–Li_Ga(0) + e⁻ → Fe_Ga–Li_Ga(-1)", "centre": "neutral", "energy_released_eV": {"HSE06": 2.57, "DD-r²SCAN": 2.78, "HISS": 3.05, "r²SCAN": 2.1}, "barrier_rests_on_an_extended_curve_in": "HSE06, DD-r²SCAN, HISS and r²SCAN", "barrier_on_the_curves_eV": {"HSE06": "0.8 to 1.1, by whether the extension is straight or follows the carrier's eigenvalue, whose 0.8 is usually the nearer", "r²SCAN": "0.8 to 1.4, by whether the extension is straight or follows the carrier's eigenvalue, whose 0.8 is usually the nearer"}, "Marcus's_barrier_eV": {"HSE06": 1.36, "DD-r²SCAN": 1.49, "HISS": 1.45, "r²SCAN": 1.95}, "emitted_light_eV": {"HISS": 2.15, "r²SCAN": 1.64}, "its_width_at_0_K_eV": {"HISS": 0.48, "r²SCAN": 0.4}, "absorbed_light_that_frees_the_carrier_eV": {"HISS": 3.83}, "no_cross_section": "No usable electron–phonon coupling was obtained."}, "hole_capture": {"reaction": "Fe_Ga–Li_Ga(-1) + h⁺ → Fe_Ga–Li_Ga(0)", "centre": "attractive", "energy_released_eV": {"HSE06": 0.65, "DD-r²SCAN": 0.91, "HISS": 1.01, "r²SCAN": 0.26}, "barrier_rests_on_an_extended_curve_in": "HSE06, DD-r²SCAN, HISS and r²SCAN", "barrier_on_the_curves_eV": {"HSE06": 0.0, "DD-r²SCAN": 0.04, "HISS": 0.02, "r²SCAN": 0.0}, "Marcus's_barrier_eV": {"HSE06": 0.0, "DD-r²SCAN": 0.01, "HISS": 0.01, "r²SCAN": 0.01}, "emitted_light_eV": {"HISS": 0.22}, "absorbed_light_that_frees_the_carrier_eV": {"HISS": 1.9, "r²SCAN": 0.72}, "no_cross_section": "No usable electron–phonon coupling was obtained."}, "agreement_between_methods": {"the_level_lies": {"in the gap's lower half": "HSE06, DD-r²SCAN, HISS and r²SCAN"}, "the_lower_barrier_on_the_curves_is": {"the hole's": "DD-r²SCAN and HISS"}, "the_electron's_capture_is": {"inverted": "HSE06, DD-r²SCAN, HISS and r²SCAN"}, "the_hole's_capture_is": {"inverted": "HSE06, DD-r²SCAN and HISS", "not inverted": "r²SCAN"}, "range_of_λ_among_the_hybrids_as_percent_of_its_mean": 24}, "atoms_in_HSE06": {"orbital_that_takes_the_carrier": "By Löwdin's projections at x = 0.5 and one k-point, which can make like atoms differ, it has 62% on N7 (mostly p), 5% on N9 (mostly p) and 5% on N8 (mostly p), and 5% on the half of the atoms that is furthest from the defect.", "bonds_and_near_distances_that_change_most_Å_from_0_to_-1": ["N7–Li1 2.306 → 1.971", "N1–Li1 2.155 → 2.331", "Ga1–N7 1.955 → 1.886", "N7–Ga3 1.945 → 1.882", "Ga2–N7 1.946 → 1.888", "N2–Li1 1.924 → 1.970"], "columns": "atom | place at x = 0, in Å from the defect's middle | move to x = 1, in Å | moments at x = 0 and 1, in μB | Bader charges likewise", "nearest_atoms": ["Fe1 | -0.75 0.51 -1.30 | 0.01 -0.01 -0.01 | 3.73 3.82 | 1.61 1.61", "Li1 | 0.75 -0.51 1.30 | 0.21 0.04 0.00 | 0.01 -0.01 | 0.88 0.87", "N1 | -0.92 0.62 0.53 | -0.03 0.01 0.00 | -0.26 -0.36 | -1.38 -1.33", "N2 | 0.83 -2.30 0.60 | -0.01 -0.01 0.01 | 0.01 -0.01 | -1.74 -1.74", "N3 | 0.82 -0.40 -1.98 | 0.01 0.01 0.00 | 0.15 0.14 | -1.64 -1.65", "N4 | -2.35 -0.40 -1.93 | -0.01 0.00 -0.02 | 0.11 0.12 | -1.62 -1.64", "N5 | -0.76 2.35 -1.93 | 0.00 0.01 -0.02 | 0.11 0.13 | -1.62 -1.65", "N6 | 0.82 -0.38 3.26 | -0.01 -0.01 0.03 | 0.00 -0.02 | -1.73 -1.73", "N7 | 2.61 0.63 0.56 | -0.12 -0.07 0.05 | 0.70 -0.01 | -1.29 -1.74", "Ga1 | 2.42 0.52 -1.39 | 0.01 0.01 0.11 | 0.04 0.02 | 1.69 1.68", "Ga2 | 4.05 -0.44 1.30 | -0.07 0.06 -0.04 | 0.02 0.00 | 1.69 1.68", "Ga3 | 2.40 2.41 1.31 | 0.02 -0.09 -0.04 | 0.02 0.00 | 1.69 1.69", "N8 | 5.61 0.52 0.64 | 0.01 0.00 0.00 | 0.04 0.00 | -1.67 -1.69", "N9 | 4.01 3.28 0.64 | 0.01 0.02 0.00 | 0.04 0.00 | -1.67 -1.69"]}, "curves_in_HSE06": {"columns": "x | Q in u½Å | the cell's energy in eV above its own minimum, of Fe_Ga–Li_Ga(0) | of Fe_Ga–Li_Ga(-1). Brackets mark a point that the curve leaves out, as one charge's electrons are changing their state there or before it, and a dash one that wasn't obtained.", "points": ["-2.30 | -4.20 | 2.595 | (3.202)", "-1.69 | -3.08 | 1.398 | (1.976)", "-1.11 | -2.02 | 0.601 | (1.164)", "-0.55 | -1.00 | 0.146 | (0.703)", "0.00 | 0.00 | 0.000 | (0.537)", "0.25 | 0.46 | 0.030 | 0.360", "0.50 | 0.91 | 0.115 | 0.168", "0.75 | 1.37 | 0.245 | 0.044", "1.00 | 1.82 | (0.391) | 0.000", "1.45 | 2.65 | (0.568) | 0.162", "1.86 | 3.39 | – | 0.633", "2.23 | 4.08 | – | 1.441", "2.59 | 4.73 | – | 2.651"]}, "host_crystal": {"primitive_cell_Å": ["3.1839 0.0000 0.0000", "-1.5920 2.7574 0.0000", "0.0000 0.0000 5.1846"], "supercell_matrix": [[3, -1, 1], [-2, -3, 2], [1, -2, -2]], "nearest_image_Å": 12.6, "means_over_directions_in_r²SCAN": {"optical_permittivity": 5.43, "static_permittivity": 9.95, "mean_longitudinal_optical_phonon_meV": 91}, "masses_of_one_band_and_valley_in_HSE06": {"electron": {"density_of_states": 0.2, "harmonic_mean": 0.2}, "hole": {"density_of_states": 1.4, "harmonic_mean": 0.51}}}, "notes_on_the_results": {"notes_with_values_in_HSE06_unless_they_name_another_method": ["In the search for starts Fe_Ga–Li_Ga(0) had another spin within 0.1 eV, so its spin is undecided.", "In r²SCAN the search's lowest Fe_Ga–Li_Ga(0) had a net spin of 3 μB, but that method's values here are at HSE06's spin.", "Fe_Ga–Li_Ga(-1) has opposed moments, and may be a broken-symmetry stand-in for its true spin state.", "When the lowest Fe_Ga–Li_Ga(0) was given an electron, it relaxed to a state 0.19 eV above the lowest Fe_Ga–Li_Ga(-1).", "In HSE06, DD-r²SCAN, HISS and r²SCAN Fe_Ga–Li_Ga(-1) changes its electronic state on the way to the conduction band, probably as its remaining hole hops to the carrier's atom. Its curve is extended from before that change.", "In HSE06 the curves leave out one or more points at or between the minima, from where the energy or slope breaks from their trend, so barriers beyond that are less sure."]}, "run_times": ["HSE06 relaxation and search for lower electronic states in our DFT code, 4 runs (156 atoms): 35 to 44 s each on one H100.", "HSE06 in our DFT code: both charges' relaxations, the points of both curves, and the searches for lower electronic states (156 atoms): 297 s on one H100.", "HSE06 relaxation of the perfect supercell, and band edges in the primitive cell, in our DFT code (156 atoms): 19 s on one H200.", "HSE06 electron–phonon couplings with the band edges in our DFT code (156 atoms): 158 s on one H100.", "DD-r²SCAN in our DFT code: both charges' relaxations, the points of both curves, and the searches for lower electronic states (156 atoms): 360 s on one H100.", "DD-r²SCAN relaxation of the perfect supercell, and band edges in the primitive cell, in our DFT code (156 atoms): 17 s on one H200.", "HISS in our DFT code: both charges' relaxations, the points of both curves, and the searches for lower electronic states (156 atoms): 358 s on one H100.", "HISS relaxation of the perfect supercell, and band edges in the primitive cell, in our DFT code (156 atoms): 28 s on one H200.", "r²SCAN in our DFT code: both charges' relaxations, the points of both curves, and the searches for lower electronic states (156 atoms): 1,589 s on 32 vCPUs (AMD EPYC 9755).", "r²SCAN relaxation of the perfect supercell, and band edges in the primitive cell, in our DFT code (156 atoms): 12 s on one H200."]}